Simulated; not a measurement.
{"formula": "K3VF6", "space_group": "C2/m", "property": "band gap", "method": {"name": "HSE06, without phonons or spin–orbit coupling", "program": "dft", "known_error": "In our tests on 44 magnetic insulators of 3d metals, HSE06 missed the measured gap, mostly an edge of absorption, by 0.7 eV on average, and was usually too wide."}, "notes": ["Excitations within a partly filled d shell can absorb light far below this gap.", "Coordinates of k are in the reciprocal axes of the conventional cell.", "The remaining notes are on the crystal's structure and ground state.", "r²SCAN+U can choose the wrong magnetic order, or give one to a crystal that really has none.", "With a U, an order of the d orbitals can distort a crystal far more than it really does."], "caution": "The crystal's structure or ground state is in some doubt; see the notes after the results.", "structure": {"cell": {"a": 10.429, "b": 6.074, "c": 6.266, "beta": 123.52}, "sites": [["K", "2a", 0, 0, 0], ["K", "4i", 0.241, 0, 0.7279], ["V", "2d", 0, 0.5, 0.5], ["F", "4i", 0.2918, 0, 0.1943], ["F", "8j", 0.0577, 0.2744, 0.347]], "relaxed_in": "r²SCAN+U (U = 1 eV on V)", "starting_structure": "a calculated one from the Materials Cloud three-dimensional crystals database, as copied in the data set Massive Atomic Diversity"}, "values": {"band_gap_eV": 3.7, "gap_type": "direct", "valence_top_at": "zone-boundary point k = (1, 0, 0)", "conduction_bottom_at": "zone-boundary point k = (1, 0, 0)", "least_direct_gap_eV": 3.7, "sizes_of_the_largest_moments_within_atomic_spheres_μB": {"V": 1.55}}, "ground_state": {"method": "r²SCAN+U", "program": "dft", "energy_above_hull_meV_per_atom": 5, "band_gap_eV": 1.86, "magnetic_order": "ferromagnetic", "kind_of_order_is_decided_in_this_method": false}, "notes_on_the_results": {"notes": ["Both edges belong to the majority spin.", "The conduction bands are as low at Γ, to within 0.01 eV.", "The remaining notes are on the crystal's structure and ground state.", "The crystal's relaxation moved far from the starting structure.", "The crystal's relaxation began in space group Fm-3m with 10 atoms in the primitive cell, and didn't keep that symmetry.", "The crystal lies 5 meV per atom above another structure of this formula, one built by analogy in space group P2_1/c.", "The magnetic order is undecided, since the lowest states are too close to rank with confidence."]}, "run_times": {"this_property": ["HSE06 single point with band energies (10 atoms, 48 k-points, bands at 5 k-points, spin-polarised): 35 s on 16 vCPUs (AMD EPYC)."]}}